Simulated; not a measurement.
{"material": "amorphous SiO₂/largely crystalline HfO₂ with an oxide layer of 50% Dy and 50% P", "family": "dipole layers between amorphous silica and largely crystalline hafnia", "design": {"dopant": "Dy", "codopant": "P", "share": 50}, "added_cations_1e14_per_cm2": {"Dy": 3.63, "P": 3.63}, "method": "Learned potentials made this structure. NEP89 quenched the two films, and PET-MAD relaxed them, and then, with every mass set to 25 u, melted the middle of the stack at 5000 K, held it at 3200 K for 4.5 ps, cooled it to 1400 K in 9 ps and then to 100 K, and relaxed it. r²SCAN in our DFT code at 500 eV (PAW, Γ point, dipole correction) then relaxed it for up to 12 steps, towards 0.12 eV/Å. Atoms tagged 0 stayed where the potentials put them, and those tagged 2 moved as one body. The undoped stacks' and crystalline oxides' values were calculated beforehand in our DFT code, with the same PAW files. A threshold shift is the vacuum step of a blank, which is the same stack with a layer of HfO₂, less this stack's. The learned potential is poor for open 4f shells, so it melted Y in place of Dy, and only the DFT relaxation tells the two apart. There Dy is trivalent, with its 4f electrons held in the core, so their levels are left out of the gap. In trials with P alone, no chain of bonds joined the silica to the hafnia in 3 of 16 cells. The shift of such a cell is that of two separate faces with the oxide between them, and not of a bonded gate stack.", "check_against_measurements": "This method missed its check: for six elements, differences between mean shifts were 0.32 V off, where 0.25 was allowed and predicting no change gives 0.44. That supports a large change's direction, and not its size. The other quantities are unchecked. Measured with Dy alone, in other stacks: about −0.25 V from a 1 nm cap, of which an unknown share reached the interface (Van Elshocht et al., Journal of Vacuum Science and Technology B 27, 209, 2009). No measured shift was compared for P.", "limits": "There is no silicon channel, gate metal or fixed charge, and the layer was put at the interface by hand. The potentials have no explicit long-range electrostatics. PET-MAD's energies favour large dipoles more than r²SCAN's do, so it probably exaggerates differences between layers. The slab's free faces can set its gap. The melt's height is fixed by an assumed volume for each oxide, which the added thickness mostly repeats.", "note": "This is one small glass. Its step scatters from glass to glass by 0.6 to 1.2 V, depending on the layer, so only the mean of many is a prediction. A state's shares are as our DFT code divides it among the atoms, and another division would give other shares.", "caution": "Some of these results are doubtful; see the notes after them.", "zero_of_the_shifts": "The blank only adds HfO₂ to HfO₂, which should shift nothing, yet its vacuum step lies 0.26 ± 0.05 V from that of the stack with no layer, for an unknown cause. So the zero of these shifts is unsure by about that much, and those from the blank were mostly more negative than the measured ones. This layer's mean shift is negative from the blank and positive from the stack with no layer, so the calculation doesn't show which way it moves a threshold.", "threshold_shift_of_all_cells_V": {"mean": -0.204, "standard_error": 0.08, "cells": 128, "mean_from_the_stack_with_no_layer": 0.061}, "r2SCAN": {"vacuum_step_hafnia_less_silica_eV": -0.907, "slab_gap_eV": 4.286, "highest_filled_state_shares": {"Si": 0.03, "O": 0.94, "Hf": 0.0, "Dy": 0.02, "P": 0.0}, "lowest_empty_state_shares": {"Si": 0.0, "O": 0.4, "Hf": 0.6, "Dy": 0.0, "P": 0.0}, "threshold_shift_V": -1.176, "largest_force_left_eV_per_angstrom": 0.112, "dopants": {"Dy": {"effective_coordination_number": 5.33, "oxygen_bond_angstrom": 2.26, "share_of_its_oxygens_on_Si": 0.35, "share_of_its_oxygens_on_Hf": 0.45}, "P": {"effective_coordination_number": 3.88, "oxygen_bond_angstrom": 1.534, "share_of_its_oxygens_on_Si": 0.19, "share_of_its_oxygens_on_Hf": 0.44}}, "Si_O_Si_bridges": 42, "oxygens_on_one_Si": 11, "O_O_bonds": 0}, "structure_from_the_learned_potentials": {"cell_angstrom": [10.5, 10.5, 30.0], "elements": "Si Si Si O O Si O Si O O O O O Si O Si O Si O O O Si O O Si O O O O O Si Si Si O Si Si O Si O O O O Si O Si O O O O O Si Si O O O Si Si O O O Si O O Si O O O O O O O O Hf O O O Hf O O O O O O O O O O O Hf Hf O O O O Hf O Hf Hf Hf Hf Hf O O O O Hf O Hf O Hf Hf O O O O Hf O O Hf O Hf Hf Hf O O Hf Hf O Hf Hf O O O O Hf O O O O O O O O O O O O O O O O O Dy Dy O Dy P O P P P O Dy O O O O O", "tags": "100000100111101010100010000011111100110000011010001111111110111101101000122212212212222111111221112121211212122211211122211221112212212111221221111111111111111111111111", "positions_angstrom": [[3.304, 4.922, 11.407], [4.351, 6.326, 8.944], [2.448, 8.462, 8.095], [2.838, 4.144, 6.255], [7.627, 9.33, 5.397], [5.653, 1.527, 7.844], [5.281, 0.576, 9.109], [7.677, 0.293, 6.092], [6.146, 0.677, 6.525], [2.566, 2.209, 12.479], [9.036, 6.755, 12.569], [3.588, 6.171, 10.401], [2.858, 5.1, 12.911], [7.079, 5.138, 6.198], [9.242, 1.941, 12.488], [1.261, 4.443, 6.505], [2.093, 3.892, 10.558], [0.442, 7.311, 6.446], [3.751, 9.817, 11.107], [1.574, 8.473, 6.712], [0.241, 3.421, 5.704], [9.214, 2.897, 6.02], [4.662, 3.976, 11.366], [8.537, 1.519, 5.361], [8.112, 7.9, 6.027], [5.745, 7.101, 8.786], [7.882, 7.853, 7.648], [10.353, 6.924, 7.897], [9.972, 3.62, 10.344], [0.732, 1.497, 10.78], [0.191, 7.4, 9.44], [9.713, 2.095, 11.003], [8.435, 6.746, 14.083], [0.565, 6.004, 10.195], [7.291, 6.694, 8.638], [4.309, 4.074, 6.934], [7.131, 8.256, 11.678], [8.458, 7.423, 11.204], [3.362, 9.729, 8.443], [4.557, 2.524, 7.246], [8.149, 4.062, 5.636], [8.451, 0.153, 7.51], [8.473, 1.536, 8.378], [9.627, 8.194, 10.39], [3.866, 0.112, 9.703], [7.405, 5.312, 7.789], [1.436, 8.4, 9.359], [3.285, 7.091, 8.009], [7.002, 2.208, 8.448], [9.685, 7.836, 5.593], [6.048, 7.515, 12.663], [8.826, 4.119, 15.851], [7.966, 6.388, 10.055], [2.861, 2.503, 14.963], [6.833, 7.086, 14.023], [2.138, 2.185, 10.955], [3.489, 9.358, 12.679], [8.893, 1.25, 9.894], [2.113, 8.643, 13.056], [4.376, 4.826, 8.368], [2.432, 1.362, 13.874], [5.678, 6.072, 12.004], [5.352, 4.316, 13.759], [0.654, 4.48, 9.703], [0.984, 4.418, 8.125], [3.114, 1.541, 9.882], [4.789, 8.417, 13.007], [9.368, 2.627, 7.618], [9.118, 8.062, 14.842], [7.318, 6.586, 5.463], [1.026, 5.926, 5.867], [5.529, 4.662, 6.008], [1.67, 9.863, 20.529], [3.921, 6.438, 22.816], [6.408, 1.191, 24.576], [3.921, 9.937, 22.818], [6.571, 3.125, 20.522], [6.45, 6.438, 22.619], [1.203, 6.434, 22.64], [5.21, 4.668, 20.981], [6.407, 4.689, 24.573], [3.608, 1.184, 24.636], [2.784, 1.203, 20.651], [8.848, 8.185, 24.639], [1.162, 4.684, 24.596], [6.408, 8.194, 24.569], [9.177, 2.931, 22.824], [2.785, 2.81, 18.589], [6.526, 9.746, 20.42], [9.428, 8.386, 19.256], [5.307, 8.192, 21.029], [3.893, 0.851, 17.08], [9.295, 8.757, 17.208], [6.45, 9.945, 22.615], [2.46, 6.435, 24.219], [7.581, 7.849, 19.867], [1.332, 6.447, 20.531], [1.563, 2.941, 20.459], [10.295, 1.182, 23.119], [9.631, 1.156, 19.032], [7.701, 9.936, 24.204], [2.452, 8.037, 20.542], [1.204, 9.936, 22.638], [5.339, 3.0, 18.944], [2.552, 4.836, 20.171], [2.459, 2.933, 24.219], [8.347, 10.228, 19.698], [10.292, 4.682, 23.122], [7.681, 4.978, 20.33], [7.7, 6.435, 24.206], [2.459, 9.935, 24.22], [9.177, 9.933, 22.822], [10.446, 8.219, 21.034], [5.611, 1.24, 20.924], [6.452, 2.934, 22.616], [4.239, 1.226, 19.15], [3.339, 6.493, 15.358], [8.275, 2.615, 19.599], [7.7, 2.932, 24.205], [3.608, 8.185, 24.635], [5.039, 4.687, 23.1], [3.99, 4.546, 18.601], [6.231, 6.456, 20.476], [1.205, 2.929, 22.637], [3.923, 2.936, 22.82], [9.326, 4.539, 19.26], [3.615, 4.403, 14.792], [10.278, 6.45, 19.136], [5.038, 8.189, 23.098], [5.04, 1.187, 23.099], [8.16, 10.208, 15.436], [1.164, 8.186, 24.596], [8.846, 4.682, 24.637], [1.851, 4.721, 16.05], [10.293, 8.185, 23.121], [0.089, 4.585, 21.003], [0.187, 1.294, 20.89], [1.873, 10.057, 16.474], [1.164, 1.186, 24.596], [8.85, 1.181, 24.638], [10.232, 3.355, 15.481], [9.178, 6.434, 22.827], [3.607, 4.686, 24.634], [7.043, 8.096, 16.414], [8.775, 4.648, 17.382], [4.006, 8.783, 16.816], [5.306, 6.17, 18.726], [0.32, 9.89, 19.081], [2.913, 10.003, 18.776], [9.997, 1.225, 17.117], [5.545, 10.225, 18.879], [7.741, 3.036, 15.413], [5.161, 6.996, 16.712], [9.104, 1.6, 14.645], [0.274, 3.053, 18.871], [0.964, 8.984, 14.833], [8.302, 8.846, 16.058], [1.043, 7.171, 16.098], [3.195, 9.987, 17.233], [2.153, 6.205, 16.385], [5.852, 4.496, 12.308], [0.966, 0.792, 14.285], [1.265, 2.422, 16.741], [7.167, 3.979, 11.972], [2.71, 6.247, 17.822], [4.536, 4.612, 16.616], [3.535, 0.173, 13.667], [8.737, 5.461, 14.91]]}, "structure_after_r2SCAN": {"cell_angstrom": [10.5, 10.5, 30.0], "elements": "Si Si Si O O Si O Si O O O O O Si O Si O Si O O O Si O O Si O O O O O Si Si Si O Si Si O Si O O O O Si O Si O O O O O Si Si O O O Si Si O O O Si O O Si O O O O O O O O Hf O O O Hf O O O O O O O O O O O Hf Hf O O O O Hf O Hf Hf Hf Hf Hf O O O O Hf O Hf O Hf Hf O O O O Hf O O Hf O Hf Hf Hf O O Hf Hf O Hf Hf O O O O Hf O O O O O O O O O O O O O O O O O Dy Dy O Dy P O P P P O Dy O O O O O", "tags": "100000100111101010100010000011111100110000011010001111111110111101101000122212212212222111111221112121211212122211211122211221112212212111221221111111111111111111111111", "positions_angstrom": [[3.473, 4.925, 11.359], [4.351, 6.326, 8.944], [2.448, 8.462, 8.095], [2.838, 4.144, 6.255], [7.627, 9.33, 5.397], [5.653, 1.527, 7.844], [5.297, 0.578, 9.108], [7.677, 0.293, 6.092], [6.146, 0.677, 6.525], [2.964, 2.292, 12.281], [9.136, 6.728, 12.443], [3.638, 6.229, 10.412], [3.216, 5.105, 12.897], [7.079, 5.138, 6.198], [9.268, 2.042, 12.484], [1.261, 4.443, 6.505], [2.191, 3.951, 10.536], [0.442, 7.311, 6.446], [3.788, 9.852, 11.077], [1.574, 8.473, 6.712], [0.241, 3.421, 5.704], [9.214, 2.897, 6.02], [4.868, 4.077, 11.13], [8.537, 1.519, 5.361], [8.112, 7.9, 6.027], [5.745, 7.101, 8.786], [7.882, 7.853, 7.648], [10.353, 6.924, 7.897], [10.06, 3.654, 10.326], [0.806, 1.578, 10.929], [0.224, 7.42, 9.42], [9.761, 2.159, 11.004], [8.714, 6.87, 13.992], [0.619, 6.045, 10.194], [7.291, 6.694, 8.638], [4.309, 4.074, 6.934], [7.293, 8.366, 11.671], [8.55, 7.485, 11.14], [3.362, 9.729, 8.443], [4.557, 2.524, 7.246], [8.149, 4.062, 5.636], [8.451, 0.153, 7.51], [8.473, 1.536, 8.378], [9.684, 8.274, 10.325], [3.868, 0.129, 9.672], [7.405, 5.312, 7.789], [1.466, 8.413, 9.363], [3.285, 7.091, 8.009], [7.002, 2.208, 8.448], [9.685, 7.836, 5.593], [6.251, 7.569, 12.64], [9.504, 4.318, 15.733], [8.031, 6.446, 10.019], [3.542, 2.694, 14.738], [7.067, 7.208, 14.042], [2.231, 2.231, 10.888], [3.717, 9.456, 12.68], [8.982, 1.288, 9.877], [2.346, 8.907, 13.269], [4.376, 4.826, 8.368], [2.979, 1.541, 13.724], [5.958, 6.132, 11.927], [5.871, 4.191, 13.434], [0.724, 4.526, 9.707], [0.984, 4.418, 8.125], [3.058, 1.54, 9.724], [4.954, 8.417, 12.914], [9.368, 2.627, 7.618], [9.525, 8.177, 14.59], [7.318, 6.586, 5.463], [1.026, 5.926, 5.867], [5.529, 4.662, 6.008], [2.869, 10.034, 20.124], [5.218, 6.594, 22.448], [7.705, 1.348, 24.207], [5.218, 10.094, 22.449], [7.774, 3.282, 20.172], [7.748, 6.594, 22.25], [2.5, 6.59, 22.271], [6.426, 4.818, 20.616], [7.704, 4.846, 24.204], [4.906, 1.34, 24.268], [4.034, 1.329, 20.326], [10.145, 8.342, 24.27], [2.46, 4.841, 24.227], [7.705, 8.351, 24.2], [10.474, 3.087, 22.456], [3.977, 2.931, 18.303], [7.729, 9.871, 20.07], [10.637, 8.489, 18.908], [6.533, 8.325, 20.667], [5.256, 1.051, 16.688], [10.229, 8.906, 16.818], [7.747, 10.101, 22.246], [3.757, 6.591, 23.85], [8.797, 7.972, 19.493], [2.609, 6.622, 20.14], [2.805, 3.055, 20.084], [11.592, 1.339, 22.75], [10.761, 1.268, 18.751], [8.998, 10.092, 23.835], [3.697, 8.231, 20.131], [2.502, 10.092, 22.27], [6.562, 3.157, 18.572], [3.78, 4.965, 19.866], [3.756, 3.09, 23.85], [9.569, 10.33, 19.431], [11.589, 4.839, 22.753], [8.884, 5.122, 20.034], [8.998, 6.592, 23.837], [3.757, 10.091, 23.851], [10.474, 10.09, 22.454], [11.703, 8.397, 20.648], [6.85, 1.386, 20.547], [7.749, 3.09, 22.248], [5.483, 1.373, 18.79], [4.052, 6.637, 15.124], [9.498, 2.756, 19.352], [8.997, 3.088, 23.836], [4.905, 8.341, 24.267], [6.336, 4.844, 22.731], [5.17, 4.643, 18.311], [7.427, 6.602, 20.078], [2.502, 3.086, 22.268], [5.22, 3.093, 22.452], [10.532, 4.687, 19.018], [4.304, 4.563, 14.626], [11.491, 6.584, 18.819], [6.335, 8.345, 22.729], [6.337, 1.344, 22.73], [8.762, 10.349, 15.367], [2.461, 8.343, 24.228], [10.144, 4.838, 24.268], [2.578, 4.966, 16.042], [11.59, 8.342, 22.752], [1.355, 4.727, 20.647], [1.44, 1.393, 20.524], [2.927, 10.758, 16.202], [2.461, 1.343, 24.227], [10.147, 1.338, 24.269], [10.849, 3.611, 15.106], [10.475, 6.591, 22.458], [4.904, 4.843, 24.265], [7.838, 8.215, 16.477], [9.844, 4.882, 17.204], [4.772, 9.055, 16.242], [6.41, 6.32, 18.378], [1.496, 10.014, 18.631], [4.071, 10.28, 18.35], [10.799, 1.332, 16.785], [6.736, 10.32, 18.532], [8.398, 3.179, 15.606], [5.904, 7.209, 16.431], [9.603, 1.76, 14.596], [1.425, 3.146, 18.521], [1.506, 9.446, 15.178], [8.988, 8.971, 15.899], [1.924, 7.491, 16.15], [4.297, 10.377, 16.8], [2.989, 6.444, 16.278], [6.158, 4.526, 11.961], [1.497, 1.118, 14.228], [1.924, 2.697, 16.336], [7.394, 4.06, 11.368], [3.756, 6.518, 17.624], [5.413, 4.816, 16.306], [4.038, 0.332, 13.516], [9.029, 5.615, 14.856]]}, "notes_on_the_results": {"known_limit": "Where our DFT code holds a lanthanide's 4f shell in the core, it uses pslibrary's PAW files with an added f projector. That projector was set by agreement with VASP, so a repeat in VASP isn't wholly independent. "}, "run_times": ["melt and quench of 2 cells with the learned potential PET-MAD, 64 runs (168 atoms): 2,572 to 6,268 s each on 4 vCPUs (AMD EPYC, Intel Xeon).", "r²SCAN relaxation in our DFT code, 128 runs (168 atoms): 143 to 1,090 s each on 16 vCPUs (AMD EPYC, Intel Xeon).", "HSE06 single point in our DFT code, 4 runs (168 atoms): 658 to 1,428 s each on 16 vCPUs (AMD EPYC, Intel Xeon)."]}